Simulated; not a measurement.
{"formula": "Y2O3", "space_group": "Ia-3", "property": "a dopant's or impurity's charge states, levels and formation energy", "of": {"defect": "B on Y's site", "site": ["Y", "8a", 0, 0, 0]}, "series": ["Guests on Y's site in Y2O3 (Ia-3)", "B on Y's site in different crystals"], "results": {"r²SCAN": {"method": {"name": "r²SCAN supercell at one k-point, searched from several starting structures in PBEsol, corrected for its size, and set against HSE06's band edges, with the energies of the states that are stable or nearly so from a larger supercell of 160 atoms", "program": "VASP 6.6.1 for the supercells and the alignment of the band edges, and our DFT code for the host's permittivities, gap in HSE06 and competing phases, with our own scripts for the search, the relaxations and the size correction", "known_error": "As it's run here, against 16 measured levels of s and p elements on a site (12 in Si or Ge), this method was 0.09 eV off on average, or 7% of the gap (34% at worst), where guessing mid-gap is 31% off. That passed our mark. It gave no value for 2 more. The tests of the method as it's run here weren't blind: the calculation, and our rules for which values count, were refined after results on those cases had been seen, though nothing was fitted to them. Localised holes have come out as much as 0.8 eV too deep, which for Zn in Ga₂O₃ was 108% of the measured depth. Formation energies were checked only for 8 interstitial 3d metals in Si, and were 0.43 eV (16%) from measured ones on average, and mostly too low.", "formation_energies": "They are VASP's, all lowered by 0.07 eV, which is our DFT code's difference from it on single points at a charge of 0, each with its own elements. That is because VASP's PAW files here are lighter."}, "values": {"host_band_gap_in_HSE06_eV": 5.65, "stable_charges": [4, 1, 0], "further_charges_may_be_stable": true, "transition_levels": [{"charges": "+4/+1", "above_valence_band_eV": null, "below_conduction_band_eV": null}, {"charges": "+1/0", "rests_on": "the carrier's orbital in the distorted cell without it, which avoids self-interaction", "above_valence_band_eV": 1.37, "below_conduction_band_eV": 4.28, "kind": "hole localised at the defect"}], "formation_energy_with_fermi_level_at_valence_band_top_eV": {"+4": 0.13, "+3": 0.7, "+2": 1.58, "+1": 1.69, "0": 3.06}, "formation_energy_with_fermi_level_in_mid_gap_eV": 3.06, "growth_for_these_energies": {"favours_the_defect": "most", "chemical_potentials_from_elements_at_0_K_eV": {"B": -5.54, "Y": -8.04}, "in_equilibrium_with": ["solid YBO₃ from the Materials Project"]}, "unpaired_electrons": {"+4": 0, "+1": 1, "0": 0}, "capture_of_a_carrier": {"charge_before": 1, "captures": "electron", "zero_phonon_line_eV": 4.28, "relaxation_energy_eV": 1.12, "mean_phonon_energy_meV": 49, "huang_rhys_factor": 22.7, "classical_barrier_to_nonradiative_capture_eV": 2.23, "emission_peak_if_radiative_eV": 3.16, "emission_width_at_300_K_eV": 0.64}}, "bader_charges": {"method": "Bader's partition of r²SCAN's density in our DFT code, on VASP's structures and spins, in units of e. They are usually much smaller than formal charges.", "by_the_cell's_charge": {"+4": {"guest": 2.4, "atom_that_it_replaces": 2.22, "nearest_neighbours": [{"element": "O", "count": 3, "mean_charge": -1.58, "in_the_perfect_crystal": -1.47}]}, "0": {"guest": 2.4, "atom_that_it_replaces": 2.22, "nearest_neighbours": [{"element": "O", "count": 3, "mean_charge": -1.59, "in_the_perfect_crystal": -1.47}]}, "−1": {"guest": 2.4, "atom_that_it_replaces": 2.22, "nearest_neighbours": [{"element": "O", "count": 3, "mean_charge": -1.6, "in_the_perfect_crystal": -1.47}]}, "−2": {"guest": 2.39, "atom_that_it_replaces": 2.22, "nearest_neighbours": [{"element": "O", "count": 3, "mean_charge": -1.6, "in_the_perfect_crystal": -1.47}]}}}, "second_code": {"method": "Our DFT code repeated the stable states in r²SCAN as single points on VASP's structures and spins, with its own PAW files and its own energies of the elements. It then searched each for a lower electronic state, with the spin free and the atoms held. The structures, the band edges, any change in a larger supercell and any hydrogen-like estimate are taken from the first calculation, so those aren't checked. For a localised carrier only the closed shell at its structure was repeated, since its energy is taken from that.", "levels_above_valence_band": {"(+1/0)": {"VASP_eV": 1.37, "dft_eV": 1.37, "difference_as_percent_of_the_gap": -0.1}}, "formation_energy_from_the_elements_in_mid_gap": {"VASP_eV": 5.63, "dft_eV": 5.56, "difference_as_percent": -1.2}, "search_by_charge": {"+4": "It found no state more than 0.05 eV lower.", "0": "It found no state more than 0.05 eV lower.", "−1": "It found no state more than 0.05 eV lower.", "−2": "It found no state more than 0.05 eV lower."}}}, "HSE06": {"method": {"name": "HSE06 supercell at one k-point, with the atoms relaxed from where r²SCAN left them after a search in PBEsol, and corrected for its size, with r²SCAN's changes of energy in a larger supercell of 160 atoms", "program": "Our DFT code, after the semilocal runs in VASP 6.6.1, with our own scripts for the search, the relaxations and the size correction", "known_error": "As it's run here, against 18 measured levels of s and p elements on a site (13 in Si or Ge), this method was 0.08 eV off on average, or 9% of the gap (36% at worst), and mostly too high, where guessing mid-gap is 32% off. That passed our mark. The tests of the method as it's run here weren't blind: the calculation, and our rules for which values count, were refined after results on those cases had been seen, though nothing was fitted to them. It usually binds a localised hole less deeply than the study in r²SCAN does."}, "values": {"host_band_gap_eV": 5.65, "stable_charges": null, "transition_levels": [{"charges": "+4/+3", "above_valence_band_eV": 0.72, "below_conduction_band_eV": 4.93}, {"charges": "+3/+1", "above_valence_band_eV": 0.82, "below_conduction_band_eV": 4.83}, {"charges": "+1/0", "above_valence_band_eV": 1.01, "below_conduction_band_eV": 4.65}, {"charges": "0/-1", "above_valence_band_eV": null, "below_conduction_band_eV": null}], "capture_of_a_carrier": {"charge_before": 1, "captures": "electron", "zero_phonon_line_eV": 4.65, "relaxation_energy_eV": 1.29, "mean_phonon_energy_meV": 48, "huang_rhys_factor": 26.7, "classical_barrier_to_nonradiative_capture_eV": 2.19, "emission_peak_if_radiative_eV": 3.36, "emission_width_at_300_K_eV": 0.69}}}, "DD-RSH-CAM": {"method": {"name": "DD-RSH-CAM supercell at one k-point, with the atoms relaxed from where r²SCAN left them after a search in PBEsol, and corrected for its size, with r²SCAN's changes of energy in a larger supercell of 160 atoms", "program": "Our DFT code, after the semilocal runs in VASP 6.6.1, with our own scripts for the search, the relaxations and the size correction", "known_error": "As it's run here, against 16 measured levels of s and p elements on a site (13 in Si or Ge), this method was 0.10 eV off on average, or 10% of the gap (42% at worst), and mostly too high, where guessing mid-gap is 31% off. That passed our mark. It gave no value for 2 more. The tests of the method as it's run here weren't blind: the calculation, and our rules for which values count, were refined after results on those cases had been seen, though nothing was fitted to them. Localised holes have come out over 1 eV too deep, which for Li in MgO is over 150% of the measured depth."}, "values": {"host_band_gap_eV": 7.08, "stable_charges": null, "transition_levels": [{"charges": "+4/+3", "above_valence_band_eV": 1.6, "below_conduction_band_eV": 5.48}, {"charges": "+3/+1", "above_valence_band_eV": 1.82, "below_conduction_band_eV": 5.26}, {"charges": "+1/0", "above_valence_band_eV": 2.39, "below_conduction_band_eV": 4.69}, {"charges": "0/-1", "above_valence_band_eV": null, "below_conduction_band_eV": null}, {"charges": "-1/-2", "above_valence_band_eV": null, "below_conduction_band_eV": null}], "capture_of_a_carrier": {"charge_before": 1, "captures": "electron", "zero_phonon_line_eV": 4.69, "relaxation_energy_eV": 1.45, "mean_phonon_energy_meV": 49, "huang_rhys_factor": 29.7, "classical_barrier_to_nonradiative_capture_eV": 1.82, "emission_peak_if_radiative_eV": 3.25, "emission_width_at_300_K_eV": 0.73}}}}, "agreement": "This defect has no settled list of stable charges in HSE06 or DD-RSH-CAM, so the functionals aren't compared on those, or on whether it has donor or acceptor levels. Of the levels that can be compared, (+1/0) differs most: r²SCAN, HSE06 and DD-RSH-CAM put it 24%, 18% and 34% of the way up their gaps, and differ by 16% of the gap. Levels that aren't settled in r²SCAN, HSE06 and DD-RSH-CAM are left out of this comparison, and may differ more. These results aren't independent: the hybrids start from r²SCAN's structures and spins, or from each other's, and try no other charge, and r²SCAN takes HSE06's band edges.", "formation_energy_from_the_elements_in_mid_gap": {"about": "The guest comes from its element at 0 K, and any atom that it replaces returns to its own, so no compound limits their chemical potentials. The Fermi level is in the middle of HSE06's gap, and each method has its own lowest charge there. The elements have r²SCAN's structures and magnetic orders in each method, but for weak moments and moves worth under 0.05 eV, and any change that r²SCAN found in a larger supercell is added in each. Unless it's noted otherwise, the r²SCAN and rev-vdW-DF2 values are VASP's, shifted by our DFT code's difference from it on single points in r²SCAN. The HSE06 value comes from the same code and supercells as its levels, with no dispersion forces. The rev-vdW-DF2 value comes from single points in VASP on r²SCAN's structures and spins, at each charge within 0.5 eV of the lowest in r²SCAN. HSE06's and rev-vdW-DF2's formation energies haven't been checked against measurements. HSE06's value rests on elemental Y, and a hybrid is poorly suited to a metal with partly filled d bands.", "r²SCAN": {"program": "VASP, shifted towards our DFT code", "charge": 0, "energy_eV": 5.56}, "HSE06": {"program": "our DFT code", "charge": 0, "energy_eV": 5.27, "by_charge_with_fermi_level_at_valence_band_top_eV": {"+4": 1.9, "+3": 2.62, "+1": 4.26, "0": 5.27}}, "rev-vdW-DF2": {"program": "VASP, shifted towards our DFT code", "charge": 0, "energy_eV": 5.38}, "agreement": {"on_the_sign": "they agree", "spread_eV": 0.29, "spread_as_percent_of_the_mean_size": 5}}, "explaining_quantities": {"about": "These are for the first supercell, and the charges that came out stable, except those whose energy is only an estimate. Each functional relaxes from the last one's structure, and stops once it's predicted to gain under 8 meV more (16 in r²SCAN, after its first step), so distances may be a few hundredths of an Å off its own minimum, or still the last one's. One k-point can split bonds that should be equal, by as much as 6% for a soft centre in a narrow gap, and so a splitting of that size doesn't show a real distortion. A guest's move off its site may be false too. Orbitals are Kohn–Sham ones at the supercell's one k-point, which misses the band edges, and count from that functional's own valence-band top with no correction for the cell's charge, so they aren't transition levels. The nearest atoms needn't all be bonded.", "host_band_edges_on_r²SCAN's_structure_with_the_mean_potentials_aligned": {"r²SCAN": {"valence_band_top_eV": 0.0, "conduction_band_bottom_eV": 4.67}, "HSE06": {"valence_band_top_eV": -0.74, "conduction_band_bottom_eV": 4.92}}, "host_static_permittivity_in_r²SCAN_principal_values": [12.8, 12.8, 12.8], "r²SCAN": {"moments_and_shares": "within VASP's atomic spheres", "nearest_atoms_of_the_replaced_atom_Å": {"O": [2.28, 2.28, 2.28, 2.28, 2.28, 2.28]}, "by_charge": {"+4": {"nearest_atoms_Å": {"O": [1.41, 1.42, 1.43, 2.28], "Y": [2.73, 2.78]}, "guest_off_its_site_Å": 1.15, "largest_move_of_a_host_atom_Å": 2.01, "the_cell's_moment_μB": 0, "highest_filled_orbital": {"eV": -0.1, "percent_on_the_guest": 0}, "lowest_empty_orbital": {"eV": 3.24, "percent_on_the_guest": 0}}, "+1": {"nearest_atoms_Å": {"O": [1.39, 1.4, 1.42, 3.14], "Y": [2.7, 2.76]}, "guest_off_its_site_Å": 1.22, "largest_move_of_a_host_atom_Å": 0.6, "percent_of_the_trapped_carrier_on_the_guest": 0}, "0": {"nearest_atoms_Å": {"O": [1.39, 1.4, 1.43, 3.14], "Y": [2.7, 2.76]}, "guest_off_its_site_Å": 1.22, "largest_move_of_a_host_atom_Å": 0.59, "the_cell's_moment_μB": 0, "highest_filled_orbital": {"eV": 0.29, "percent_on_the_guest": 0}, "lowest_empty_orbital": {"eV": 4.77, "percent_on_the_guest": 2}}, "-1": {"is_settled": false, "nearest_atoms_Å": {"O": [1.38, 1.4, 1.42, 3.12], "Y": [2.71, 2.73]}, "guest_off_its_site_Å": 1.23, "largest_move_of_a_host_atom_Å": 0.69, "the_cell's_moment_μB": 1, "moment_on_the_guest_μB": 0.01, "highest_filled_orbital": {"eV": 3.53, "percent_on_the_guest": 1}, "lowest_empty_orbital": {"eV": 4.78, "percent_on_the_guest": 2}}, "-2": {"is_settled": false, "nearest_atoms_Å": {"O": [1.4, 1.4, 1.4, 3.17], "Y": [2.74, 2.77]}, "guest_off_its_site_Å": 1.16, "largest_move_of_a_host_atom_Å": 0.64, "the_cell's_moment_μB": 0, "highest_filled_orbital": {"eV": 4.12, "percent_on_the_guest": 1}, "lowest_empty_orbital": {"eV": 4.88, "percent_on_the_guest": 1}}}}, "HSE06": {"moments_and_shares": "Hirshfeld's and Voronoi's, in our DFT code", "nearest_atoms_of_the_replaced_atom_Å": {"O": [2.28, 2.28, 2.28, 2.28, 2.28, 2.28]}, "by_charge": {"+4": {"is_settled": false, "nearest_atoms_Å": {"O": [1.4, 1.41, 1.42, 2.33], "Y": [2.71, 2.76]}, "guest_off_its_site_Å": 1.18, "largest_move_of_a_host_atom_Å": 2.04, "the_cell's_moment_μB": 0, "highest_filled_orbital": {"eV": -0.01, "percent_on_the_guest": 0}, "lowest_empty_orbital": {"eV": 4.85, "percent_on_the_guest": 0}}, "+3": {"is_settled": false, "nearest_atoms_Å": {"O": [1.38, 1.4, 1.41, 2.5], "Y": [2.68, 2.73]}, "guest_off_its_site_Å": 1.26, "largest_move_of_a_host_atom_Å": 1.57, "the_cell's_moment_μB": 1, "moment_on_the_guest_μB": 0.0, "highest_filled_orbital": {"eV": 0.06, "percent_on_the_guest": 0}, "lowest_empty_orbital": {"eV": 2.53, "percent_on_the_guest": 0}}, "+1": {"is_settled": false, "nearest_atoms_Å": {"O": [1.39, 1.39, 1.42, 3.12], "Y": [2.69, 2.75]}, "guest_off_its_site_Å": 1.24, "largest_move_of_a_host_atom_Å": 0.61, "the_cell's_moment_μB": 1, "moment_on_the_guest_μB": 0.0, "highest_filled_orbital": {"eV": 0.1, "percent_on_the_guest": 0}, "lowest_empty_orbital": {"eV": 2.05, "percent_on_the_guest": 0}}, "0": {"is_settled": false, "nearest_atoms_Å": {"O": [1.39, 1.4, 1.42, 3.12], "Y": [2.69, 2.75]}, "guest_off_its_site_Å": 1.24, "largest_move_of_a_host_atom_Å": 0.6, "the_cell's_moment_μB": 0, "highest_filled_orbital": {"eV": 0.27, "percent_on_the_guest": 0}, "lowest_empty_orbital": {"eV": 5.85, "percent_on_the_guest": 2}}, "-1": {"is_settled": false, "nearest_atoms_Å": {"O": [1.38, 1.4, 1.42, 3.11], "Y": [2.71, 2.72]}, "guest_off_its_site_Å": 1.25, "largest_move_of_a_host_atom_Å": 0.69, "the_cell's_moment_μB": 1, "moment_on_the_guest_μB": 0.0, "highest_filled_orbital": {"eV": 4.13, "percent_on_the_guest": 0}, "lowest_empty_orbital": {"eV": 5.85, "percent_on_the_guest": 2}}}}, "DD-RSH-CAM": {"moments_and_shares": "Hirshfeld's and Voronoi's, in our DFT code", "nearest_atoms_of_the_replaced_atom_Å": {"O": [2.28, 2.28, 2.28, 2.28, 2.28, 2.28]}, "by_charge": {"+4": {"is_settled": false, "nearest_atoms_Å": {"O": [1.38, 1.39, 1.41, 2.4], "Y": [2.69, 2.74]}, "guest_off_its_site_Å": 1.22, "largest_move_of_a_host_atom_Å": 2.07, "the_cell's_moment_μB": 0, "highest_filled_orbital": {"eV": 0.07, "percent_on_the_guest": 0}, "lowest_empty_orbital": {"eV": 6.44, "percent_on_the_guest": 0}}, "+3": {"is_settled": false, "nearest_atoms_Å": {"O": [1.37, 1.39, 1.4, 2.56], "Y": [2.67, 2.72]}, "guest_off_its_site_Å": 1.3, "largest_move_of_a_host_atom_Å": 1.64, "the_cell's_moment_μB": 1, "moment_on_the_guest_μB": 0.0, "highest_filled_orbital": {"eV": 0.06, "percent_on_the_guest": 0}, "lowest_empty_orbital": {"eV": 4.89, "percent_on_the_guest": 0}}, "+1": {"is_settled": false, "nearest_atoms_Å": {"O": [1.37, 1.39, 1.4, 3.09], "Y": [2.67, 2.73]}, "guest_off_its_site_Å": 1.28, "largest_move_of_a_host_atom_Å": 0.63, "the_cell's_moment_μB": 1, "moment_on_the_guest_μB": 0.0, "highest_filled_orbital": {"eV": 0.11, "percent_on_the_guest": 0}, "lowest_empty_orbital": {"eV": 4.55, "percent_on_the_guest": 0}}, "0": {"is_settled": false, "nearest_atoms_Å": {"O": [1.38, 1.39, 1.41, 3.09], "Y": [2.67, 2.73]}, "guest_off_its_site_Å": 1.27, "largest_move_of_a_host_atom_Å": 0.63, "the_cell's_moment_μB": 0, "highest_filled_orbital": {"eV": 0.32, "percent_on_the_guest": 0}, "lowest_empty_orbital": {"eV": 7.33, "percent_on_the_guest": 1}}, "-1": {"is_settled": false, "nearest_atoms_Å": {"O": [1.36, 1.39, 1.4, 3.06], "Y": [2.69, 2.69]}, "guest_off_its_site_Å": 1.3, "largest_move_of_a_host_atom_Å": 0.74, "the_cell's_moment_μB": 1, "moment_on_the_guest_μB": 0.0, "highest_filled_orbital": {"eV": 4.74, "percent_on_the_guest": 0}, "lowest_empty_orbital": {"eV": 7.34, "percent_on_the_guest": 1}}, "-2": {"is_settled": false, "nearest_atoms_Å": {"O": [1.37, 1.38, 1.39, 3.1], "Y": [2.71, 2.73]}, "guest_off_its_site_Å": 1.25, "largest_move_of_a_host_atom_Å": 0.68, "the_cell's_moment_μB": 0, "highest_filled_orbital": {"eV": 5.23, "percent_on_the_guest": 0}, "lowest_empty_orbital": {"eV": 7.41, "percent_on_the_guest": 1}}}}}, "structure": {"host": {"relaxed_in": "r²SCAN", "relaxed_by": "our DFT code", "cell": {"a": 10.609}, "sites": [["Y", "8a", 0, 0, 0], ["Y", "24d", 0.2826, 0, 0.25], ["O", "48e", 0.0983, 0.1408, 0.6299]], "starting_structure": "a measured one from the Crystallography Open Database"}, "defect_in_r²SCAN": {"supercell_vectors_Å": [[0.0, 0.0, -10.609], [0.0, 10.609, 0.0], [10.609, 0.0, 0.0]], "the_16_nearest_atoms_from_the_guest_by_charge_Å": {"+4": [["O", -0.44, 1.3, 0.3], ["O", 1.29, -0.55, 0.21], ["O", -1.06, -0.96, -0.08], ["O", 0.34, 0.53, -2.19], ["Y", -2.14, 0.24, 1.68], ["Y", 0.22, -2.46, 1.27], ["O", 1.47, 1.47, -2.18], ["O", -0.86, 1.24, -2.63], ["O", -0.83, -1.24, 2.84], ["O", 1.62, 1.27, 2.75], ["Y", 0.29, 2.88, 1.91], ["Y", 3.21, 0.32, 1.57], ["Y", -2.34, 2.53, -1.05], ["O", -1.26, 1.63, 3.14], ["Y", -2.41, -2.69, -1.11], ["Y", 2.99, -2.08, -1.01]], "+1": [["O", 0.21, -0.42, 1.31], ["O", 0.26, 1.27, -0.52], ["O", -0.12, -1.05, -0.96], ["Y", 1.59, -2.17, 0.25], ["Y", 1.21, 0.23, -2.47], ["O", 2.75, -0.86, -1.25], ["O", 2.68, 1.59, 1.31], ["O", -2.72, 1.46, -1.39], ["O", -2.84, -1.27, 1.49], ["Y", 1.83, 0.28, 2.91], ["O", -2.39, 1.94, 1.74], ["Y", 1.49, 3.2, 0.33], ["Y", -1.25, -2.39, 2.5], ["O", 3.03, -1.3, 1.66], ["Y", -1.24, 2.85, -2.04], ["Y", -1.21, -2.39, -2.68]], "0": [["O", 0.21, -0.43, 1.31], ["O", 0.27, 1.27, -0.52], ["O", -0.13, -1.05, -0.96], ["Y", 1.59, -2.17, 0.25], ["Y", 1.21, 0.23, -2.47], ["O", 2.74, -0.88, -1.26], ["O", 2.65, 1.6, 1.3], ["O", -2.71, 1.46, -1.44], ["Y", 1.83, 0.27, 2.9], ["O", -2.85, -1.27, 1.49], ["Y", 1.48, 3.2, 0.33], ["O", -2.41, 1.95, 1.79], ["Y", -1.25, -2.37, 2.49], ["O", 3.03, -1.31, 1.66], ["Y", -1.24, 2.85, -2.04], ["Y", -1.2, -2.39, -2.69]], "-1, not settled": [["O", 0.21, -0.4, 1.31], ["O", 0.28, 1.27, -0.53], ["O", -0.13, -1.06, -0.94], ["Y", 1.58, -2.18, 0.34], ["Y", 1.23, 0.2, -2.43], ["O", 2.74, -0.9, -1.18], ["O", -2.7, 1.42, -1.34], ["O", 2.63, 1.55, 1.38], ["O", -2.81, -1.3, 1.57], ["Y", 1.76, 0.14, 3.03], ["Y", 1.48, 3.17, 0.4], ["O", -2.42, 1.93, 1.86], ["Y", -1.23, 2.8, -1.97], ["Y", -1.15, -2.34, 2.63], ["O", 3.05, -1.35, 1.73], ["Y", -1.2, -2.42, -2.63]], "-2, not settled": [["O", 1.29, 0.24, -0.47], ["O", -0.52, 0.34, 1.26], ["O", -0.97, -0.23, -0.99], ["Y", 0.09, 1.47, -2.31], ["Y", -2.48, 1.24, 0.13], ["O", -1.26, 2.77, -0.9], ["O", -1.42, -2.67, 1.39], ["O", 1.31, 2.7, 1.53], ["Y", 2.88, 1.88, 0.16], ["O", 1.49, -2.81, -1.34], ["O", 1.77, -2.35, 1.84], ["Y", 0.32, 1.54, 3.13], ["Y", -2.05, -1.19, 2.77], ["Y", 2.51, -1.21, -2.45], ["O", 1.66, 3.11, -1.37], ["Y", -2.62, -1.02, -2.58]]}}}, "notes": {"on all the methods": ["Charges from +4 to −2 were calculated, in a supercell of 80 atoms whose images lie 10.6 Å apart. There, at one mean-value k-point, away from Γ, VASP relaxed 174 defect structures with PBEsol, and then, with r²SCAN, the best at each charge that the defect held. A relaxation stops, often at its first step in the second functional, once it is predicted to gain under 4 meV more in the first or 8 meV in the second (16 after its first step), and that gain is counted. One that runs out of steps may have up to 50 meV left. The size correction (after Kumagai and Oba) uses a static permittivity of 12.8. Of the structures in PBEsol, 84 began from random distortions on the reported site, at charges of +4, +3, +2, +1, 0, −1 and −2, and 15 of these came to no usable end. Where PBEsol left other forms near the best there, the lowest few were relaxed in r²SCAN too. Last, eight in PBEsol began from the best structure of a nearby charge. That stage found no clearly lower state that is counted. Each of two sites of Y had its own search through the charges. The numbers here are for the site Y1, on which the defect costs least in r²SCAN, to within 0.1 eV, in mid-gap.", "The levels on the other site are only for information, and are from r²SCAN's energies in the first supercell, counted from HSE06's valence-band top. On Y2 it costs 0.02 eV less in mid-gap, and has (+4/+3) at 0.67 eV; (+3/+1) unsettled at 0.71 eV; (+1/0) at 1.31 eV; (0/−1) at 4.69 eV; (−1/−2) at 4.97 eV.", "An electron that might trap itself beside it wasn't sought.", "Only the nearest neighbours are listed, so longer bonds may be left out.", "An element's sites are numbered in the order in which the structure lists them.", "Every value leaves out spin–orbit coupling, which in r²SCAN hardly changes the host's gap.", "The host was relaxed with its symmetry kept. On a coarser k-mesh that both codes took, VASP's gap with the supercell's PAW files differs from our DFT code's in HSE06 by −0.007 eV (−0.1%), and in DD-RSH-CAM by −0.018 eV (−0.3%).", "DD-RSH-CAM's share of exact exchange comes from the electronic permittivity in r²SCAN, and wasn't made self-consistent. Fitted to the screening in the random-phase approximation on r²SCAN's bands, its inverse range is 1.37 Å⁻¹.", "The search can still miss a lower structure. In 91 settled defects of a random sample, twelve further random starting structures at each charge that they held lowered the least energy at some Fermi level by over 0.1 eV in 11, in r²SCAN's first supercell. The median of those falls was 0.4 eV (17% of the gap), and the largest 1.9 eV. Counting unstable charges too, 27 of 424 states fell by over 0.1 eV. This record's values include no such further random structures.", "To scale any error here, 0.1 eV is 1.8% of this crystal's gap in HSE06. The tests and other runs of ours that the methods' notes cite mostly used earlier builds of the programs."], "on r²SCAN": ["Aligned by the mean electrostatic potential, HSE06's valence-band top lies 0.74 eV below r²SCAN's, and its conduction-band bottom 0.24 eV above r²SCAN's, whose gap is 4.67 eV with the supercell's settings. Unless it is said below, a deep level stays put while those edges move, so its depth changes by that edge's shift.", "With r²SCAN, VASP also relaxed the states that are stable or nearly so in a larger supercell, of 160 atoms whose images lie 15.0 Å apart, and corrected them likewise. That changed their energies by +0.02 eV at +4, +0.03 eV at +3, −0.04 eV at +2, 0.00 eV at +1 with the hole trapped, +0.05 eV at 0, +0.07 eV at −1 and +0.06 eV at −2. The results include those changes, while the structures and the relaxation that follows a capture are the first cell's. Any other charge takes the change of the nearest one that was repeated without a trapped carrier. Counting from the valence-band top, the first cell alone gave (+4/+1) unsettled at 0.52 eV; (+1/0) at 1.33 eV; (0/−1) at 5.03 eV. Not all of that is settled.", "The level (+4/+1) isn't settled, since if the localised hole comes out too deep, it comes out too near the valence band. The crossing (+4/0) doesn't depend on that, and lies 0.73 eV above the valence-band top. At the level (+1/0) the hole is localised on a single O (one with 3 Y neighbours). Its energy is taken from the orbital that it empties, in the distorted cell with that orbital filled, since r²SCAN would spread it out, and moves with the valence-band top from r²SCAN to HSE06.", "At a charge of 0, it has 3 O at 1.39 to 1.43 Å, where Y had 6 O at 2.28 Å (of which 3 O are now 3.40 to 3.58 Å away), and lies 1.2 Å off the site. At a charge of −1, with one unpaired electron and 63% of the atoms' spin on three Y, it has 3 O at 1.38 to 1.42 Å, where Y had 6 O at 2.28 Å (of which 3 O are now 3.33 to 3.61 Å away), and lies 1.2 Å off the site. At a charge of −2, it has 3 O at 1.40 Å, where Y had 6 O at 2.28 Å (of which 3 O are now 3.33 to 3.47 Å away), and lies 1.2 Å off the site. At a charge of +4, it has 4 O at 1.41 to 2.28 Å, where Y had 6 O at 2.28 Å (of which 2 O are now 3.02 Å away), and lies 1.1 Å off the site, and one O atom has moved 2.0 Å off its site, and two O have formed a bond of 1.47 Å. At a charge of +1 the defect has the localised hole. 75% of its orbital is on one O. The O's 3 bonds to Y, of 2.13 to 2.24 Å, lengthen by 0.14 Å.", "At a charge of +2 it or the atoms near it can rearrange, but the best such structure that was found misses being stable by 0.41 eV where it comes nearest: it has 4 O at 1.50 to 1.54 Å, where Y had 6 O at 2.28 Å (of which 2 O are now 2.51 to 3.50 Å away), and lies 0.8 Å off the site, and one O atom has moved 2.0 Å towards the defect's site, and two O have formed a bond of 1.49 Å.", "At a charge of +1 the defect can capture an electron from the conduction-band bottom, which frees 4.28 eV. The atoms then move, by 2.3 amu^½ Å in mass-weighted distance, and give 1.12 eV to phonons, so the emission peaks at 3.16 eV. Of that relaxation, 0.33 eV is the correction for the cell's size, mostly for the ions' polarisation beyond it. The motion and its forces are only those within the cell. By the forces that set off that motion, the phonons' mean energy is 49 meV, and so the Huang–Rhys factor is 23. That makes the band 0.55 eV wide at half its height in the cold, and 0.64 eV at 300 K. The two states' parabolas cross 2.2 eV up, which is the classical barrier to capture without light. Any error in HSE06's gap passes into these energies. Stiff modes rule the phonons' mean energy, so the Huang–Rhys factor is a lower bound. The electron is taken from its band's edge, though by this method it first traps itself in this crystal, by perhaps 0.41 eV, which would lower the zero-phonon line by as much. In our tests of an earlier version of this method in GaN, emission peaks were 0.15 to 0.9 eV too low, or 4 to 26% of its gap.", "At a charge of −1, but for the move of the conduction-band bottom to HSE06's, electrons are bound hardly more deeply than in the perfect crystal, if at all, and may lie on the host. So that charge isn't counted. By this method a hole also traps itself in the perfect crystal, by 0.51 eV, so no more than the rest of its depth binds it to the defect. Whether a charge more negative than 0 is stable isn't known, since that turns on an energy that this method can't give.", "These numbers aren't settled, and are only for information. With the Fermi level at the valence-band top, the formation energy came out at 8.11 eV at a charge of −1 and 13.76 eV at −2. Counted from the valence-band top, the runs put the level (+4/+1) at 0.52 eV, the level (0/−1) at 5.05 eV and the level (−1/−2) at 5.65 eV.", "O₂ is taken as no richer than at 1000 K and 1 bar, and all else is at 0 K.", "The size correction reaches 1.8 eV in the first supercell, so the energy at a charge of +4 is less sure. HSE06 often makes so wide a gap too narrow, by a few tenths of an eV or, in the widest, by over 2 eV, so levels may lie further from one edge or both than is given, and one just inside the true gap may be missed. The edges' error also passes into the formation energies of charged states, and of those with a shallow or localised carrier.", "At a charge of +4, some of the holes are in a bond between the host's own O atoms. In r²SCAN the lowest such bond that we found in the perfect crystal, calculated likewise, has its own level (+2/0) 0.32 eV above the valence-band top. The perfect crystal wasn't tried with several such bonds, which may attract each other, so a level at which a second one forms may still be the host's.", "The chemical potentials rest on energies at 0 K in r²SCAN, by our DFT code, of the elements, the host and any competing phases, each relaxed within its symmetry and searched for lower magnetic states in small cells. Those phases were picked from lists of known and predicted crystals by earlier calculations and learned potentials' estimates, so one may have been missed. Unmeasured cells that seem to be only the host with a little of the guest weren't counted.", "The formation energy depends only on the difference between the two chemical potentials, and other pairs may give the same.", "Between the charges +4 and 0 this B's Bader charge changes by only 0.01 e, so the carriers that make that difference probably lie mostly on the host's atoms.", "Between the charges 0 and −1 this B's Bader charge changes by only 0.01 e, so the carriers that make that difference probably lie mostly on the host's atoms.", "Between the charges −1 and −2 this B's Bader charge changes by only 0.01 e, so the carriers that make that difference probably lie mostly on the host's atoms.", "This B has no valence electron left to give once the defect's charge is 0, so at +4 the further holes are on the host's atoms."], "on HSE06": ["Our DFT code then relaxed the perfect cell and eight of the defect's structures in HSE06, on the same lattice. The perfect cell's atoms hardly moved. The valence-band top and the gap of 5.65 eV are HSE06's by our DFT code for the crystal's own cell, whose atoms were relaxed likewise, but on a k-mesh and with its symmetry kept. That hardly changed the gap.", "The study in r²SCAN has these doubts. At a charge of −1, but for the move of the conduction-band bottom to HSE06's, electrons are bound hardly more deeply than in the perfect crystal, if at all, and may lie on the host. So that charge isn't counted. By this method a hole also traps itself in the perfect crystal, by 0.51 eV, so no more than the rest of its depth binds it to the defect. Whether a charge more negative than 0 is stable isn't known, since that turns on an energy that this method can't give. The hybrid started only from its structures, so a level beside a charge of −1 isn't settled here either.", "At each structure's end our DFT code searched for a lower electronic state, with the net spin free. The atoms were held in that search, so it can miss a state that is lower only once they have moved. For the states that count it found none more than 0.03 eV lower.", "With r²SCAN, VASP also relaxed the states that are stable or nearly so in a larger supercell, of 160 atoms whose images lie 15.0 Å apart, and corrected them likewise. That changed their energies by +0.02 eV at +4, +0.03 eV at +3, −0.04 eV at +2, 0.00 eV at +1, +0.05 eV at 0, +0.07 eV at −1 and +0.06 eV at −2. HSE06 wasn't run in that cell, and its energies at those charges are given the same changes. Any other charge takes the change of the nearest one that was repeated without a trapped carrier. Where its own hole is spread and not trapped, that state takes the change of the one without it.", "As the Fermi level rises through the gap, the defect's charge seems to go from +4 to +3, then +1, then 0, then −1. (+4/+3) lies 0.72 eV above the valence-band top and 4.93 eV below the conduction-band bottom. (+3/+1) lies 0.82 eV above the valence-band top and 4.83 eV below the conduction-band bottom. It takes more than one electron at once (negative U), and there the charge +2 lies 0.15 eV higher. (+1/0) lies 1.01 eV above the valence-band top and 4.65 eV below the conduction-band bottom. (0/−1) isn't settled, and came out 5.11 eV above the valence-band top and 0.54 eV below the conduction-band bottom.", "Counting from the valence-band top, the study from r²SCAN's energies, in the same gap, has (+4/+1) unsettled at 0.52 eV; (+1/0) at 1.37 eV; (0/−1) at 5.05 eV; (−1/−2) at 5.65 eV. That study's energy at a charge of +1 isn't plain r²SCAN's, whose self-interaction tends to spread a carrier. The trapped hole's energy is taken from its orbital, as calculated in the same structure without that carrier. Not all of that study's levels are settled.", "At a charge of 0, it has 3 O at 1.39 to 1.42 Å, where Y had 6 O at 2.28 Å (of which 3 O are now 3.44 to 3.64 Å away), and lies 1.2 Å off the site. At a charge of +1, with one unpaired electron and 83% of the atoms' spin on one O, it has 3 O at 1.39 to 1.42 Å, where Y had 6 O at 2.28 Å (of which 3 O are now 3.43 to 3.54 Å away), and lies 1.2 Å off the site. At a charge of −1, with one unpaired electron and 70% of the atoms' spin on four Y, it has 3 O at 1.38 to 1.42 Å, where Y had 6 O at 2.28 Å (of which 3 O are now 3.36 to 3.65 Å away), and lies 1.2 Å off the site. At a charge of +3, with one unpaired electron and 90% of the atoms' spin on two O, it has 3 O at 1.38 to 1.41 Å, where Y had 6 O at 2.28 Å (of which 3 O are now 2.50 to 3.55 Å away), and lies 1.3 Å off the site, and one O atom has moved 1.6 Å towards the defect's site, and two O have formed a bond of 1.32 Å. At a charge of +4, it has 4 O at 1.40 to 2.33 Å, where Y had 6 O at 2.28 Å (of which 2 O are now 3.05 Å away), and lies 1.2 Å off the site, and one O atom has moved 2.0 Å off its site, and two O have formed a bond of 1.44 Å.", "At a charge of +2 it can rearrange, but the best such structure that was found misses being stable by 0.15 eV where it comes nearest: it has 4 O at 1.50 to 1.54 Å, where Y had 6 O at 2.28 Å (of which 2 O are now 2.52 to 3.53 Å away), and lies 0.8 Å off the site, and one O atom has moved 2.0 Å towards the defect's site, and two O have formed a bond of 1.48 Å.", "The defect's own relaxation in HSE06 gained 0.08 eV at +4, 0.15 eV at +3, 0.04 eV at +2, 0.08 eV at +1, 0.03 eV at 0, 0.04 eV at −1 and 0.04 eV at −2. With self-interaction taken out, the study in r²SCAN traps a hole 1.37 eV from the valence-band top, at a charge of +1. Methods can differ by half an eV or more on such a carrier, even on one structure.", "At a charge of +1 the defect can capture an electron from the conduction-band bottom, which frees 4.65 eV. The atoms then move, by 2.6 amu^½ Å in mass-weighted distance, and give 1.29 eV to phonons, so the emission peaks at 3.36 eV. Of that relaxation, 0.33 eV is the correction for the cell's size, mostly for the ions' polarisation beyond it. The motion and its forces are only those within the cell. By the forces that set off that motion, the phonons' mean energy is 48 meV, and so the Huang–Rhys factor is 27. That makes the band 0.59 eV wide at half its height in the cold, and 0.69 eV at 300 K. The two states' parabolas cross 2.2 eV up, which is the classical barrier to capture without light. Any error in HSE06's gap passes into these energies. Stiff modes rule the phonons' mean energy, so the Huang–Rhys factor is a lower bound. This hybrid's light, as it's calculated here, wasn't checked against measurement.", "In the study in r²SCAN, the last hole at a charge of +4 and +3 is bound hardly more deeply, if at all, than one that traps itself in the perfect crystal, which gains 0.51 eV with its self-interaction avoided. So it may belong or pass to the host, and those charges may not be stable. HSE06 often makes so wide a gap too narrow, by a few tenths of an eV or, in the widest, by over 2 eV, so levels may lie further from one edge or both than is given, and one just inside the true gap may be missed.", "The search can miss holes that are trapped on separate anions, and the hybrid was given a further start for them only where its notes say so, on one choice of atoms. So a state with several holes may lie lower than any here, by some tenths of an eV or more, which would move or add levels on the valence band's side.", "At a charge of +4 or +3, some of the holes are in a bond between the host's own O atoms. In HSE06 the lowest such bond that we found in the perfect crystal, calculated likewise, has its own level (+2/0) 0.46 eV above the valence-band top. To move two of the defect's holes into one far away would cost 0.77 eV at +4 and 0.72 eV at +3. The perfect crystal wasn't tried with several such bonds, which may attract each other, so a level at which a second one forms may still be the host's.", "This B has no valence electron left to give once the defect's charge is 0, so at +4 the further holes are on the host's atoms."], "on DD-RSH-CAM": ["Our DFT code then relaxed the perfect cell and eight of the defect's structures in DD-RSH-CAM, on the same lattice. The perfect cell's atoms moved by up to 0.01 Å, which gained 0.03 eV, and the defect's structures were given the same moves beforehand. The valence-band top and the gap of 7.08 eV are DD-RSH-CAM's by our DFT code for the crystal's own cell, whose atoms were relaxed likewise, but on a k-mesh and with its symmetry kept. That hardly changed the gap. DD-RSH-CAM's share of exact exchange falls from 100% at short range to 27% at long range, which is the inverse of the crystal's electronic permittivity, and is half way between at 0.3 Å.", "The study in r²SCAN has these doubts. At a charge of −1, but for the move of the conduction-band bottom to HSE06's, electrons are bound hardly more deeply than in the perfect crystal, if at all, and may lie on the host. So that charge isn't counted. By this method a hole also traps itself in the perfect crystal, by 0.51 eV, so no more than the rest of its depth binds it to the defect. Whether a charge more negative than 0 is stable isn't known, since that turns on an energy that this method can't give. The hybrid started only from its structures, so a level beside a charge of −1 isn't settled here either.", "At each structure's end our DFT code searched for a lower electronic state, with the net spin free. The atoms were held in that search, so it can miss a state that is lower only once they have moved. For the states that count it found none more than 0.03 eV lower.", "With r²SCAN, VASP also relaxed the states that are stable or nearly so in a larger supercell, of 160 atoms whose images lie 15.0 Å apart, and corrected them likewise. That changed their energies by +0.02 eV at +4, +0.03 eV at +3, −0.04 eV at +2, 0.00 eV at +1, +0.05 eV at 0, +0.07 eV at −1 and +0.06 eV at −2. DD-RSH-CAM wasn't run in that cell, and its energies at those charges are given the same changes. Any other charge takes the change of the nearest one that was repeated without a trapped carrier. Where its own hole is spread and not trapped, that state takes the change of the one without it.", "As the Fermi level rises through the gap, the defect's charge seems to go from +4 to +3, then +1, then 0, then −1, then −2. (+4/+3) lies 1.60 eV above the valence-band top and 5.48 eV below the conduction-band bottom. (+3/+1) lies 1.82 eV above the valence-band top and 5.26 eV below the conduction-band bottom. It takes more than one electron at once (negative U), and there the charge +2 lies 0.54 eV higher. (+1/0) lies 2.39 eV above the valence-band top and 4.69 eV below the conduction-band bottom. (0/−1) isn't settled, and came out 6.14 eV above the valence-band top and 0.94 eV below the conduction-band bottom. (−1/−2) isn't settled, and came out 6.77 eV above the valence-band top and 0.31 eV below the conduction-band bottom.", "Counting from the valence-band top, the study from r²SCAN's energies, in HSE06's gap of 5.7 eV, has (+4/+1) unsettled at 0.52 eV; (+1/0) at 1.37 eV; (0/−1) at 5.05 eV; (−1/−2) at 5.65 eV. That puts (+1/0) 4.28 eV, (0/−1) 0.61 eV and (−1/−2) 0.01 eV below HSE06's conduction-band bottom. That study's energy at a charge of +1 isn't plain r²SCAN's, whose self-interaction tends to spread a carrier. The trapped hole's energy is taken from its orbital, as calculated in the same structure without that carrier. Not all of that study's levels are settled.", "At a charge of 0, it has 3 O at 1.38 to 1.41 Å, where Y had 6 O at 2.28 Å (of which 3 O are now 3.49 to 3.70 Å away), and lies 1.3 Å off the site. At a charge of +1, with one unpaired electron and 89% of the atoms' spin on one O, it has 3 O at 1.37 to 1.40 Å, where Y had 6 O at 2.28 Å (of which 3 O are now 3.49 to 3.58 Å away), and lies 1.3 Å off the site. At a charge of −1, with one unpaired electron and 69% of the atoms' spin on four Y, it has 3 O at 1.36 to 1.40 Å, where Y had 6 O at 2.28 Å (of which 3 O are now 3.43 to 3.72 Å away), and lies 1.3 Å off the site, and one O atom has moved 0.7 Å towards the defect's site. At a charge of −2, it has 3 O at 1.38 Å, where Y had 6 O at 2.28 Å (of which 3 O are now 3.43 to 3.61 Å away), and lies 1.3 Å off the site. At a charge of +3, with one unpaired electron and 95% of the atoms' spin on two O, it has 3 O at 1.37 to 1.40 Å, where Y had 6 O at 2.28 Å (of which 3 O are now 2.56 to 3.64 Å away), and lies 1.3 Å off the site, and one O atom has moved 1.6 Å off its site, and two O have formed a bond of 1.30 Å.", "At a charge of +2 it can rearrange, but the best such structure that was found misses being stable by 0.54 eV where it comes nearest: it has 4 O at 1.48 to 1.53 Å, where Y had 6 O at 2.28 Å (of which 2 O are now 2.50 to 3.59 Å away), and lies 0.8 Å off the site, and one O atom has moved 2.0 Å towards the defect's site, and two O have formed a bond of 1.45 Å.", "The defect's own relaxation in DD-RSH-CAM gained 0.22 eV at +4, 0.37 eV at +3, 0.13 eV at +2, 0.10 eV at +1, 0.10 eV at 0, 0.13 eV at −1 and 0.12 eV at −2. With self-interaction taken out, the study in r²SCAN traps a hole 1.37 eV from the valence-band top, at a charge of +1. Methods can differ by half an eV or more on such a carrier, even on one structure.", "At a charge of +1 the defect can capture an electron from the conduction-band bottom, which frees 4.69 eV. The atoms then move, by 2.7 amu^½ Å in mass-weighted distance, and give 1.45 eV to phonons, so the emission peaks at 3.25 eV. Of that relaxation, 0.34 eV is the correction for the cell's size, mostly for the ions' polarisation beyond it. The motion and its forces are only those within the cell. By the forces that set off that motion, the phonons' mean energy is 49 meV, and so the Huang–Rhys factor is 30. That makes the band 0.62 eV wide at half its height in the cold, and 0.73 eV at 300 K. The two states' parabolas cross 1.8 eV up, which is the classical barrier to capture without light. Any error in DD-RSH-CAM's gap passes into these energies. Stiff modes rule the phonons' mean energy, so the Huang–Rhys factor is a lower bound. This hybrid's light, as it's calculated here, wasn't checked against measurement.", "In the study in r²SCAN, the last hole at a charge of +4 and +3 is bound hardly more deeply, if at all, than one that traps itself in the perfect crystal, which gains 0.51 eV with its self-interaction avoided. So it may belong or pass to the host, and those charges may not be stable. In our tests on oxides of Zn, Cd or main-group metals, DD-RSH-CAM's gap was usually wider than the measured one, in nine of them by 0.7 eV on average. So this gap may be too wide, and levels may lie nearer one edge or both than is given.", "The search can miss holes that are trapped on separate anions, and the hybrid was given a further start for them only where its notes say so, on one choice of atoms. So a state with several holes may lie lower than any here, by some tenths of an eV or more, which would move or add levels on the valence band's side.", "At a charge of +4 or +3, some of the holes are in a bond between the host's own O atoms. In DD-RSH-CAM the lowest such bond that we found in the perfect crystal, calculated likewise, has its own level (+2/0) 1.54 eV above the valence-band top. To move two of the defect's holes into one far away would cost 0.86 eV at +4 and 0.55 eV at +3. The perfect crystal wasn't tried with several such bonds, which may attract each other, so a level at which a second one forms may still be the host's."]}, "run_times": ["HSE06 single point, with a search for lower states, in our DFT code, 2 runs (80 atoms): 253 to 388 s each on 8 vCPUs (AMD EPYC).", "HSE06 relaxation, with a search for lower states, in our DFT code (80 atoms): 11 s on one H200.", "HSE06 band edges of the host in our DFT code (40 atoms): 54 s on 16 vCPUs (AMD EPYC).", "HSE06 relaxation of the host's own cell in our DFT code (40 atoms): 318 s on 8 vCPUs (Intel Xeon).", "HSE06 band edges of the host in our DFT code (40 atoms): 151 s on 8 vCPUs (Intel Xeon).", "HSE06 relaxation, with a search for lower states, in our DFT code, 8 runs (80 atoms): 859 to 3,591 s each on 8 vCPUs (AMD EPYC, Intel Xeon).", "DD-RSH-CAM single point, with a search for lower states, in our DFT code, 2 runs (80 atoms): 265 to 528 s each on 8 vCPUs (AMD EPYC).", "DD-RSH-CAM relaxation, with a search for lower states, in our DFT code (80 atoms): 16 s on one H200.", "DD-RSH-CAM band edges of the host in our DFT code (40 atoms): 93 s on 16 vCPUs (AMD EPYC).", "DD-RSH-CAM relaxation of the host's own cell in our DFT code (40 atoms): 278 s on 8 vCPUs (AMD EPYC).", "DD-RSH-CAM band edges of the host in our DFT code (40 atoms): 675 s on 8 vCPUs (Intel Xeon).", "DD-RSH-CAM relaxation, with a search for lower states, in our DFT code, 8 runs (80 atoms): 1,502 to 4,502 s each on 8 vCPUs (AMD EPYC, Intel Xeon).", "HSE06 single point of a reference in our DFT code, 2 runs (2 to 12 atoms): 20 to 32 s each on 8 vCPUs (AMD EPYC).", "r²SCAN single point, with a search for lower states, in our DFT code, 6 runs (80 atoms): 51 to 323 s each on 8 vCPUs (AMD EPYC, Intel Xeon).", "r²SCAN single point of a reference in our DFT code, 2 runs (2 to 12 atoms): 4 to 11 s each on 8 vCPUs (AMD EPYC, Intel Xeon).", "G₀W₀ of the host in our DFT code (40 atoms): 73 s on 16 vCPUs (Intel Xeon).", "G₀W₀ of a doped supercell in our DFT code, 2 runs (80 atoms): 175 to 659 s each on 16 vCPUs (Intel Xeon)."]}